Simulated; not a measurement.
{"formula": "Sc2In4O9", "space_group": "P-3c1", "property": "infrared spectrum", "method": {"name": "r²SCAN, from the harmonic vibrations at Γ and the Born charges", "program": "dft", "known_error": "In our tests of r²SCAN on 200 measured infrared and Raman lines of 41 crystals, half of the frequencies were within 1.6% and nine in ten within 7%, soft ones worst, but no intensity was compared with a measurement."}, "notes": ["By symmetry, the optical modes are 7A1g + 15Eg, seen in Raman spectra alone; 7A2u + 14Eu, seen in infrared spectra alone; and 7A1u + 8A2g, seen in neither.", "Only a few kinds of bond are examined in naming a mode's motion, so it may also stretch others.", "The lines are at their harmonic, transverse frequencies. Stability away from Γ wasn't calculated. Intensities are areas, averaged over directions and for a mole of the formula as it's written. A relative one has the largest as 100, and is null where symmetry forbids the line. Brackets give the direction of the field that is absorbed. Only the main shares of the kinetic energy are given.", "The remaining notes are on the crystal's structure and ground state.", "The gap in r²SCAN is typically 20 to 30% too narrow, by our tests."], "values": {"infrared_active_lines": 21, "strongest_line_cm-1": 414, "its_intensity_km_per_mol": 4447, "total_intensity_km_per_mol": 12751, "highest_polar_longitudinal_frequency_cm-1": 650, "lines": [{"frequency_cm-1": 76, "symmetry": "Eu (⊥ c)", "relative_intensity": 0, "raman_active": false, "kinetic_energy": "In 73%, O 17%"}, {"frequency_cm-1": 77, "symmetry": "Eg", "relative_intensity": null, "raman_active": true, "kinetic_energy": "In 69%, O 18%"}, {"frequency_cm-1": 111, "symmetry": "A1u", "relative_intensity": null, "raman_active": false, "kinetic_energy": "In 87%"}, {"frequency_cm-1": 119, "symmetry": "A2g", "relative_intensity": null, "raman_active": false, "kinetic_energy": "In 88%"}, {"frequency_cm-1": 121, "symmetry": "A1g", "relative_intensity": null, "raman_active": true, "kinetic_energy": "In 96%"}, {"frequency_cm-1": 132, "symmetry": "Eu (⊥ c)", "relative_intensity": 0, "raman_active": false, "kinetic_energy": "In 90%"}, {"frequency_cm-1": 153, "symmetry": "Eg", "relative_intensity": null, "raman_active": true, "kinetic_energy": "In 75%"}, {"frequency_cm-1": 158, "symmetry": "A2g", "relative_intensity": null, "raman_active": false, "kinetic_energy": "In 95%"}, {"frequency_cm-1": 158, "symmetry": "A2u (∥ c)", "relative_intensity": 0, "raman_active": false, "kinetic_energy": "Sc 48%, In 41%"}, {"frequency_cm-1": 176, "symmetry": "A1g", "relative_intensity": null, "raman_active": true, "kinetic_energy": "In 94%"}, {"frequency_cm-1": 178, "symmetry": "A2g", "relative_intensity": null, "raman_active": false, "kinetic_energy": "Sc 71%, O 21%"}, {"frequency_cm-1": 183, "symmetry": "Eu (⊥ c)", "relative_intensity": 0, "raman_active": false, "kinetic_energy": "In 92%"}, {"frequency_cm-1": 191, "symmetry": "A1u", "relative_intensity": null, "raman_active": false, "kinetic_energy": "In 81%"}, {"frequency_cm-1": 195, "symmetry": "Eg", "relative_intensity": null, "raman_active": true, "kinetic_energy": "In 84%"}, {"frequency_cm-1": 211, "symmetry": "Eg", "relative_intensity": null, "raman_active": true, "kinetic_energy": "In 92%"}, {"frequency_cm-1": 221, "symmetry": "A2u (∥ c)", "relative_intensity": 4, "raman_active": false, "kinetic_energy": "In 78%, O 16%"}, {"frequency_cm-1": 250, "symmetry": "Eg", "relative_intensity": null, "raman_active": true, "kinetic_energy": "Sc 41%, O 33%, In 26%"}, {"frequency_cm-1": 257, "symmetry": "Eu (⊥ c)", "relative_intensity": 0, "raman_active": false, "kinetic_energy": "Sc 40%, O 39%, In 21%"}, {"frequency_cm-1": 266, "symmetry": "Eg", "relative_intensity": null, "raman_active": true, "kinetic_energy": "O 91%"}, {"frequency_cm-1": 271, "symmetry": "Eu (⊥ c)", "relative_intensity": 8, "raman_active": false, "kinetic_energy": "O 45%, Sc 40%"}, {"frequency_cm-1": 272, "symmetry": "Eg", "relative_intensity": null, "raman_active": true, "kinetic_energy": "Sc 38%, O 37%, In 25%"}, {"frequency_cm-1": 275, "symmetry": "A2u (∥ c)", "relative_intensity": 55, "raman_active": false, "kinetic_energy": "O 72%, Sc 22%"}, {"frequency_cm-1": 288, "symmetry": "Eu (⊥ c)", "relative_intensity": 26, "raman_active": false, "kinetic_energy": "O 76%"}, {"frequency_cm-1": 292, "symmetry": "Eg", "relative_intensity": null, "raman_active": true, "kinetic_energy": "O 89%"}, {"frequency_cm-1": 310, "symmetry": "Eu (⊥ c)", "relative_intensity": 3, "raman_active": false, "kinetic_energy": "O 53%, Sc 34%"}, {"frequency_cm-1": 313, "symmetry": "A1g", "relative_intensity": null, "raman_active": true, "kinetic_energy": "Sc 67%, O 31%"}, {"frequency_cm-1": 316, "symmetry": "Eg", "relative_intensity": null, "raman_active": true, "kinetic_energy": "O 62%, Sc 33%", "motion": "stretches Sc–O"}, {"frequency_cm-1": 318, "symmetry": "Eu (⊥ c)", "relative_intensity": 29, "raman_active": false, "kinetic_energy": "O 81%, Sc 17%"}, {"frequency_cm-1": 323, "symmetry": "A1u", "relative_intensity": null, "raman_active": false, "kinetic_energy": "Sc 71%, In 19%"}, {"frequency_cm-1": 362, "symmetry": "A1u", "relative_intensity": null, "raman_active": false, "kinetic_energy": "O 90%"}, {"frequency_cm-1": 376, "symmetry": "A2g", "relative_intensity": null, "raman_active": false, "kinetic_energy": "O 99%"}, {"frequency_cm-1": 377, "symmetry": "Eg", "relative_intensity": null, "raman_active": true, "kinetic_energy": "O 86%", "motion": "stretches In–O"}, {"frequency_cm-1": 379, "symmetry": "A2u (∥ c)", "relative_intensity": 2, "raman_active": false, "kinetic_energy": "O 87%"}, {"frequency_cm-1": 384, "symmetry": "A1g", "relative_intensity": null, "raman_active": true, "kinetic_energy": "O 76%, Sc 18%"}, {"frequency_cm-1": 386, "symmetry": "Eg", "relative_intensity": null, "raman_active": true, "kinetic_energy": "O 83%", "motion": "stretches In–O"}, {"frequency_cm-1": 394, "symmetry": "A2g", "relative_intensity": null, "raman_active": false, "kinetic_energy": "O 86%"}, {"frequency_cm-1": 395, "symmetry": "Eu (⊥ c)", "relative_intensity": 0, "raman_active": false, "kinetic_energy": "O 89%", "motion": "stretches In–O and Sc–O"}, {"frequency_cm-1": 408, "symmetry": "Eu (⊥ c)", "relative_intensity": 15, "raman_active": false, "kinetic_energy": "O 92%", "motion": "stretches In–O"}, {"frequency_cm-1": 412, "symmetry": "Eg", "relative_intensity": null, "raman_active": true, "kinetic_energy": "O 93%", "motion": "stretches Sc–O and In–O"}, {"frequency_cm-1": 414, "symmetry": "Eu (⊥ c)", "relative_intensity": 100, "raman_active": false, "kinetic_energy": "O 87%", "motion": "stretches In–O and Sc–O"}, {"frequency_cm-1": 477, "symmetry": "A2u (∥ c)", "relative_intensity": 30, "raman_active": false, "kinetic_energy": "O 97%", "motion": "stretches In–O"}, {"frequency_cm-1": 477, "symmetry": "Eu (⊥ c)", "relative_intensity": 14, "raman_active": false, "kinetic_energy": "O 95%", "motion": "stretches In–O"}, {"frequency_cm-1": 486, "symmetry": "A1g", "relative_intensity": null, "raman_active": true, "kinetic_energy": "O 97%", "motion": "stretches In–O"}, {"frequency_cm-1": 491, "symmetry": "Eu (⊥ c)", "relative_intensity": 0, "raman_active": false, "kinetic_energy": "O 96%", "motion": "stretches In–O"}, {"frequency_cm-1": 513, "symmetry": "A2g", "relative_intensity": null, "raman_active": false, "kinetic_energy": "O 98%", "motion": "stretches In–O"}, {"frequency_cm-1": 515, "symmetry": "A1u", "relative_intensity": null, "raman_active": false, "kinetic_energy": "O 96%", "motion": "stretches In–O"}, {"frequency_cm-1": 521, "symmetry": "Eg", "relative_intensity": null, "raman_active": true, "kinetic_energy": "O 95%", "motion": "stretches In–O"}, {"frequency_cm-1": 536, "symmetry": "A2u (∥ c)", "relative_intensity": 0, "raman_active": false, "kinetic_energy": "O 100%", "motion": "stretches In–O"}, {"frequency_cm-1": 544, "symmetry": "Eg", "relative_intensity": null, "raman_active": true, "kinetic_energy": "O 96%", "motion": "stretches In–O"}, {"frequency_cm-1": 560, "symmetry": "A1g", "relative_intensity": null, "raman_active": true, "kinetic_energy": "O 98%", "motion": "stretches In–O and Sc–O"}, {"frequency_cm-1": 561, "symmetry": "Eu (⊥ c)", "relative_intensity": 0, "raman_active": false, "kinetic_energy": "O 97%", "motion": "stretches In–O"}, {"frequency_cm-1": 565, "symmetry": "A1u", "relative_intensity": null, "raman_active": false, "kinetic_energy": "O 99%", "motion": "stretches In–O and Sc–O"}, {"frequency_cm-1": 571, "symmetry": "Eg", "relative_intensity": null, "raman_active": true, "kinetic_energy": "O 97%", "motion": "stretches In–O"}, {"frequency_cm-1": 622, "symmetry": "A2g", "relative_intensity": null, "raman_active": false, "kinetic_energy": "O 100%", "motion": "stretches In–O"}, {"frequency_cm-1": 622, "symmetry": "A2u (∥ c)", "relative_intensity": 0, "raman_active": false, "kinetic_energy": "O 97%", "motion": "stretches In–O"}, {"frequency_cm-1": 635, "symmetry": "A1u", "relative_intensity": null, "raman_active": false, "kinetic_energy": "O 87%", "motion": "stretches In–O"}, {"frequency_cm-1": 636, "symmetry": "A1g", "relative_intensity": null, "raman_active": true, "kinetic_energy": "O 92%", "motion": "stretches In–O and Sc–O"}, {"frequency_cm-1": 643, "symmetry": "A2g", "relative_intensity": null, "raman_active": false, "kinetic_energy": "O 83%", "motion": "stretches In–O and Sc–O"}]}, "structure": {"cell": {"a": 5.441, "c": 14.524}, "sites": [["Sc", "4c", 0, 0, 0.1448], ["In", "4d", "1/3", "2/3", 0.0233], ["In", "4d", "1/3", "2/3", 0.3096], ["O", "6f", 0.2903, 0, 0.25], ["O", "12g", 0.0359, 0.3604, 0.9161]], "relaxed_in": "r²SCAN", "starting_structure": "a calculated one from the Alexandria database"}, "ground_state": {"method": "r²SCAN", "program": "dft", "energy_above_hull_meV_per_atom": 41, "magnetic_order": "none"}, "notes_on_the_results": {"notes": ["The Born charges, as means over directions and each element's atoms, are 3.85 for Sc, 3.39 for In and −2.36 for O. A line's dipole needn't follow from the mean Born charges, since their principal values run from −3.05 to −1.68 for O."]}, "run_times": {"this_property": ["r²SCAN DFPT Γ-point phonons, permittivity and Born charges with their ground state (30 atoms, 36 k-points, further k-points of its own for the field's response): 2.0 min on 16 vCPUs (Intel Xeon)."]}}